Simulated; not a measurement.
{"film": "amorphous InGaZnO₄ of low density (4.75 g/cm³)", "defect": "one added H", "method": "Plane-wave PAW DFT in VASP 6.6.1, with the potentials In_d, Ga_d_GW, Zn, O and H, at 450 eV, in a periodic amorphous cell of about 72 metal atoms, made self-consistent at the one k-point (¼, ¼, ¼). Each run begins with a rough one in PBEsol, which in a charged cell gives a BRMIX warning, as it starts from neutral atoms. Every run is a single point at a structure that r²SCAN relaxed in our DFT code, in a cell that a learned potential had quenched. A defect's structure is a minimum from a search about one site. It needn't be the lowest there, nor its charge the stable one. The cell has one defect for about 100 O, and a uniform background cancels any charge. Its O are matched to the perfect film's by the least movement, which also names any vacant site, and a distance from the defect is from the nearest of that site and its H. r²SCAN and LAK are meta-GGAs, and HSE06 is a screened hybrid. A shift is a core electron's binding energy, as XPS sees it, less its element's mean in the perfect cell. An initial-state shift has no hole, and is that of the depth of r²SCAN's 1s level, for the metals too. A shift with the hole comes from the cost in total energy of taking an electron from one atom's O 1s, In 3d, Ga 2p or Zn 2p shell and out of the cell, while the valence electrons relax, without spin, and the atoms and the other core electrons are held. That cost less the 1s level's depth is set against its mean over eight O, or two atoms of that metal, drawn at random from the perfect cell, and the difference is added to the initial-state shift. A defect's cell is aligned with the perfect one on the levels of the half of the atoms that lie furthest from the defect. The atoms described are any hydroxyl's O, the nearest metal to any H on metal and, where electrons are trapped, the nearby metal or pair of metals whose spheres gain most s electrons in r²SCAN. Beside an H, those must also match the metals that hold the electrons in our DFT code. If that leaves no O or no metal, the most changed one is added, which is that within 4 Å whose 1s level the defect moves most, up or down. In, Ga and Zn count as bonded to O within 2.65, 2.35 and 2.5 Å, and to H within 2.45, 2.2 and 2.25, and H to O within 1.3.", "film's_making": "The film is modelled by 8 cubic, periodic and stoichiometric cells of 168 atoms, with no surface and no hydrogen of their own. A learned potential cooled each from a melt, at 10 K/ps from 1,900 to 700 K, in a swollen box that it then released, which left it less dense, with wider voids. r²SCAN relaxed the cells to zero pressure, though a cube keeps a shear stress of about 1 GPa, and aged them: it put a vacancy (neutral, and +2) or a proton at each O, or a hydride beside each metal atom, relaxed, undid that and relaxed again, and kept any form that was over 0.04 eV lower with no O–O or metal–metal bond. A wider search can still find lower ones. A sputtered or ALD film isn't made so, and its structure may differ.", "known_errors": "An initial-state shift can have the wrong sign beside a defect: in our first 450 or so defects, r²SCAN's hole added 0.4 to 1.0 eV at a hydroxyl, and took 0.3 to 1.0 eV from a metal with trapped electrons, 0.2 ± 0.1 from a hydride's metal and 0.1 ± 0.2 from an O beside a vacancy. Beside a charged defect that was alone, with no free carriers, the shifts would be roughly 0.2 eV higher for each positive charge and lower for each negative one, which can be 100% of them, and that isn't added. The few drawn atoms leave the zero of the shifts with a hole unsure by about 0.04 eV, or 8% of a shift of 0.5 eV. In five defects' cells, a cutoff of 600 eV or four k-points moved r²SCAN's shifts by at most 0.01 eV, or 2% of their mean size. Between gases, such shifts were within about 5% of those of PySCF with all electrons, though each metal had only two or three gases. No larger cell was tried, and no second code has repeated a film.", "lab_check": "Against hydroxyls' measured O 1s shifts in eight crystalline hydroxides and oxyhydroxides, r²SCAN's were 14% (0.16 eV) off on average, mostly too small, which passes our bar of 25%. LAK's and HSE06's were 12% off. In amorphous InGaZnO₄, ZnGa₂O₄ and ZnAl₂O₄, seven separations of O 1s from a metal's line, less the same in that metal's own oxide, were 92% (0.23 eV) off in r²SCAN, which misses that bar, though the sources themselves scatter by 0.1 to 0.3 eV. The shifts of metal–metal bonds in GaSe and InSe had the right sign and were 33% too small, but are too few for a test. No shift at a vacancy or a hydride was checked.", "series": "XPS shifts: added H atoms in amorphous InGaZnO₄ of low density (4.75 g/cm³)", "cell": {"name": "cell 2, site 135", "atoms_with_no_defect": "In24 Ga24 Zn24 O96", "side_Å": 13.91, "film's_density_g/cm³": 4.75}, "charge": "+1", "hydrogen_is": "a hydroxyl", "atoms_within_4_Å_of_the_defect_or_described_below,_by_their_numbers_in_this_cell,_xyz_in_Å": "H 168: 0.00 0.00 0.00; O 79: -0.43 -0.16 -0.86; O 129: 1.78 0.07 0.89; Zn 52: 0.26 1.66 -1.67; Zn 55: 0.15 -2.32 -0.58; O 83: 0.13 2.44 0.20; Ga 45: 1.35 1.79 1.42; In 9: -2.64 0.04 -1.13; O 165: -1.23 -1.10 2.63; O 88: 0.89 -2.82 1.14; Zn 48: 3.33 0.59 -0.14; Ga 44: -0.83 0.55 3.29; O 135: -1.67 -2.83 -1.05; In 2: -1.79 2.81 0.90; O 91: 0.80 1.45 3.11; O 78: -2.78 2.08 -0.77; O 148: 1.63 -2.70 -1.70; In 12: 2.70 -1.47 2.01; O 139: -3.60 -0.95 0.46; Ga 32: -0.15 -2.60 2.71; O 104: 2.03 2.28 -2.24; O 80: -2.19 -0.65 -3.04; O 84: -2.05 1.78 2.66; O 95: 1.55 -0.39 -3.55; O 81: -0.42 1.57 -3.56", "atoms": [{"line": "O 1s of atom 79", "is": "a hydroxyl's O", "neighbours_(and_how_many_O_each_metal_has)": "Zn at 2.11 Å (4 O), In at 2.24 Å (5 O), Zn at 2.25 Å (4 O); H at 0.975 Å", "from_the_defect_Å": 0.98, "in_the_perfect_film": "Zn at 1.91 Å (4 O), Zn at 1.96 Å (4 O), In at 2.09 Å (5 O)", "moved_from_there_Å": 0.23, "initial-state_shift_in_r²SCAN_eV": 0.96, "of_which_the_change_from_the_perfect_film_eV": 1.51, "shift_with_the_hole_eV": {"r²SCAN": 1.39, "LAK": 1.53, "HSE06": 1.41}}, {"line": "Zn 2p of atom 55", "is": "the most changed metal within 4 Å", "neighbours": "O at 1.90, 1.94, 1.95 and 2.25 Å; nearest metal Ga at 3.06 Å", "from_the_defect_Å": 2.4, "in_the_perfect_film": "O at 1.96, 1.97, 1.99 and 2.10 Å; nearest metal Ga at 3.15 Å", "moved_from_there_Å": 0.41, "initial-state_shift_in_r²SCAN_eV": 0.07, "of_which_the_change_from_the_perfect_film_eV": 0.53, "shift_with_the_hole_eV": {"r²SCAN": 0.2, "LAK": 0.21, "HSE06": 0.22}}], "other_atoms_within_4_Å": {"columns": "the atom (and its neighbours), its distance from the defect in Å, its initial-state shift in r²SCAN, and the change in that from the perfect film, in eV", "rows": ["O 129 (InGaZn) 1.99 0.23 0.23", "Zn 52 (4 O) 2.38 0.50 0.49", "O 83 (InGaZn) 2.46 0.44 0.27", "Ga 45 (4 O) 2.65 0.44 0.23", "In 9 (5 O) 2.87 0.38 0.31", "O 165 (Ga2Zn) 3.10 0.57 0.12", "O 88 (InGaZn2) 3.17 0.36 0.16", "Zn 48 (4 O) 3.39 0.51 0.07", "Ga 44 (4 O) 3.44 0.00 0.12", "O 135 (GaZn2) 3.45 0.32 0.34", "In 2 (4 O) 3.45 0.21 0.10", "O 91 (InGa2) 3.52 0.05 0.16", "O 78 (In3) 3.56 0.23 0.14", "O 148 (InGaZn) 3.59 -0.34 0.15", "In 12 (6 O) 3.67 0.29 0.09", "O 139 (InZn3) 3.75 0.17 0.14", "Ga 32 (4 O) 3.76 0.11 0.07", "O 104 (GaZn2) 3.78 0.00 -0.04", "O 80 (InGa2) 3.80 0.19 0.06", "O 84 (InGaZn) 3.80 -0.02 0.08", "O 95 (Ga3, was Ga2Zn) 3.89 0.14 0.28", "O 81 (Ga2Zn) 3.92 0.09 0.07"]}, "initial-state_shifts_in_r²SCAN_of_the_cell's_95_O_other_than_a_hydroxyl's": {"mean_change_from_the_perfect_film_of_the_14_within_4_Å_eV": 0.15, "greatest_eV": {"here": 1.36, "at_the_same_sites_in_the_perfect_film": 1.26}, "number_over_+0.8_eV": {"here": 3, "at_the_same_sites_in_the_perfect_film": 3}}, "rough_addition_to_the_shifts_beside_the_defect_if_it_were_alone,_with_no_background_or_free_carriers,_as_a_point_charge_in_the_film's_calculated_static_permittivity_eV": 0.3, "mean_seconds_for_one_hole_on_16_vCPUs,_with_the_last_two_starting_from_r²SCAN's_orbitals": {"the start in PBEsol": 292, "r²SCAN": 474, "LAK": 586, "HSE06": 2442}, "run_times": ["r²SCAN ground state, with core levels and field gradients, in VASP, 2 runs (168 to 169 atoms): 542 to 591 s each on 16 vCPUs (Intel Xeon).", "single points with a core hole in r²SCAN, then LAK, then HSE06, in VASP, 2 runs (169 atoms): 3,542 to 4,049 s each on 16 vCPUs (AMD EPYC, Intel Xeon).", "LAK ground state, with core levels and field gradients, in VASP (169 atoms): 1,196 s on 16 vCPUs (AMD EPYC).", "HSE06 ground state, with core levels and field gradients, in VASP (169 atoms): 4,146 s on 16 vCPUs (AMD EPYC)."]}